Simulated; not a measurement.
{"formula": "Rb2TcCl6", "space_group": "Fm-3m", "property": "magnetocrystalline anisotropy and orbital moments", "method": {"name": "r²SCAN with spin–orbit coupling, in the projected form, by second variation", "program": "dft", "known_error": "On insulators with first-row d³ or high-spin d⁵ ions in our tests, it missed the measured anisotropy by up to 0.35 meV per magnetic atom. On eight of those in the DFT code, second variation missed by up to 0.13 meV, which was half of that crystal's measured value, and gave the wrong sign for one with a tiny anisotropy. r²SCAN has no unique form for spins that can tilt. On 60 random magnets with small cells, in the DFT code but with older PAW data and coarser k-meshes, the spin–orbit part in its multicollinear form, which we trust less, differed from the projected form's by a median of 21%, and had the other sign for 6. In the projected form, second variation came within 10% of self-consistent runs for 56 of the 58 of those that had both."}, "notes": ["With 4d and 5d ions we have set three insulators against measurements, whose sizes are uncertain by a factor of two or three. For SrRu₂O₆ and NaOsO₃ r²SCAN gave the measured easy axis, but a smaller size, by up to about five times, or fifteen with canting left out. For (NH₄)₂ReF₆, with rubidium standing in for its ammonium, it gave about twice the size that a powder's susceptibility suggests, and the other sign.", "The anisotropy is for 0 K, and includes the dipolar energy. We haven't tested the orbital moments against measurements.", "The remaining notes are on the crystal's structure and ground state.", "Without a U, the gap in r²SCAN+rVV10 of a compound with moments on an open d shell can be several times too narrow.", "r²SCAN+rVV10 can choose the wrong magnetic order, or give one to a crystal that really has none."], "structure": {"cell": {"a": 9.867}, "sites": [["Rb", "8c", 0.25, 0.25, 0.25], ["Tc", "4a", 0, 0, 0], ["Cl", "24e", 0.2394, 0, 0]], "relaxed_in": "r²SCAN+rVV10", "starting_structure": "a calculated one from the Materials Project"}, "values": {"anisotropy_constant_MJ_per_m3": 0.01, "anisotropy_energy_meV_per_magnetic_atom": 0.015, "easy_axis": "c", "direction_is_clear_of_the_known_error": false, "orbital_moments_μB": {"spins along c": {"Tc": -0.019, "Cl": 0.004}, "spins along a": {"Tc": -0.019, "Cl": 0.004}}}, "ground_state": {"method": "r²SCAN+rVV10", "program": "dft", "energy_above_hull_meV_per_atom": 0, "magnetic_order": "antiferromagnetic"}, "notes_on_the_results": {"notes": ["In the calculated order, spins are opposed in 2/3 of the Tc–Tc pairs at 6.98 Å and in none at 9.87 Å. The real crystal's pattern can be another.", "Spin–orbit coupling is added to the collinear state by second variation. In r²SCAN the spin moments within atomic spheres are Tc ±2.07, Cl ±0.04 μB. Without spin–orbit coupling, and on a rough k-mesh, the gap is about 2.0 eV.", "The easy axis comes out as c. Spins at right angles to it, along a, cost 0.0155 meV per magnetic atom more, so K = 0.0103 MJ/m³. K is less than semilocal functionals usually miss by in an insulator, so which direction is easier isn't settled. The order has less symmetry than the crystal, and this is for the domain whose spins are reversed by the shortest step along [011] and kept by that along [110].", "In meV per magnetic atom, the energy along a less that along c is made of +0.0222 from spin–orbit coupling in second variation and −0.0067 from the dipolar fields between the atoms (without a sample's shape). Half the change in each element's spin–orbit energy is Rb +0.0003, Tc +0.0225, Cl −0.0011. That splits what two elements cause together equally between them, and would add up to the first part if second order were exact.", "Orbital moments are means over a site's atoms, projected on orthogonalised (Löwdin) atomic orbitals, in second variation, and positive where parallel to the atom's spin.", "The dipolar part is summed over the spin density of the run without spin–orbit coupling. It leaves out each atom's field on itself, taking an atom to be all the points that lie nearest to it.", "In its projected form, r²SCAN sees the spin density only along the direction that is being tested, so a tilt of the spins away from that direction has no exchange field.", "The finest k-mesh has 256 points, with a smearing of 0.05 eV. The directions are compared by their free energies at that smearing. The PAW data and the cutoff, of 528 eV, are the defaults of the DFT code."]}, "run_times": {"this_property": ["r²SCAN single point (18 atoms, 32 k-points, spin-polarised): 13 s on 4 vCPUs (Intel Xeon).", "NumPy and SciPy, dipolar sum over the spin density: 11 s on 4 vCPUs (Intel Xeon).", "r²SCAN single point with force-theorem magnetic anisotropy, continued from the converged state, 2 runs (18 atoms, 32 k-points, spin-polarised): 51 s and 1.8 min (256-point k-mesh for the non-self-consistent bands) on 4 vCPUs (Intel Xeon).", "Together these used 12 vCPU-minutes."]}}